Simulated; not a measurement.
{"formula": "Cs2CdGe3Se8", "space_group": "P2_12_12_1", "property": "relaxed structure and ground state", "method": {"name": "PBE+D3", "program": "dft", "in_general": "The crystal is relaxed with density functional theory in a plane-wave PAW code, using PBE+D3, with spin. That is PBE, a GGA functional, with the D3(BJ) correction for dispersion forces. DFT starts from a learned potential's guess (PET-MAD or PET-OMat) where that lies near the starting structure, and from the starting structure too where the guess goes far. A few collinear magnetic orders are tried wherever a moment survives, and the relaxation keeps the starting symmetry unless such an order lowers it. All this is at 0 K, for perfectly ordered crystals, without zero-point energy, spin–orbit coupling or a Hubbard U."}, "structure": {"cell": {"a": 7.72, "b": 12.522, "c": 17.833}, "sites": [["Cs", "4a", 0.2342, 0.1865, 0.3464], ["Cs", "4a", 0.2447, 0.1184, 0.9497], ["Cd", "4a", 0.0183, 0.0027, 0.6534], ["Ge", "4a", 0.0167, 0.5259, 0.3458], ["Ge", "4a", 0.2384, 0.5547, 0.6752], ["Ge", "4a", 0.2397, 0.5663, 0.0177], ["Se", "4a", 0.0078, 0.9075, 0.2628], ["Se", "4a", -0.001, 0.397, 0.4484], ["Se", "4a", 0.0089, 0.1308, 0.7722], ["Se", "4a", 0.0176, 0.1311, 0.5344], ["Se", "4a", 0.2221, 0.3665, 0.6438], ["Se", "4a", 0.2257, 0.1385, 0.1503], ["Se", "4a", 0.2301, 0.378, 0.0482], ["Se", "4a", 0.2397, 0.3643, 0.84]], "relaxed_in": "PBE+D3", "starting_structure": "a measured one from the Crystallography Open Database", "before_relaxation": {"space_group": "P2_12_12_1", "cell": {"a": 7.705, "b": 12.682, "c": 17.821}, "sites": [["Cs", "4a", 0.2319, 0.1877, 0.3469], ["Cs", "4a", 0.2455, 0.1227, 0.9483], ["Cd", "4a", 0.0206, 0.0009, 0.6529], ["Ge", "4a", 0.0205, 0.527, 0.3455], ["Ge", "4a", 0.2355, 0.5508, 0.6759], ["Ge", "4a", 0.2397, 0.5618, 0.0166], ["Se", "4a", 0.002, 0.9136, 0.2626], ["Se", "4a", 0.0029, 0.4026, 0.4477], ["Se", "4a", 0.0079, 0.1244, 0.7716], ["Se", "4a", 0.0149, 0.1254, 0.5337], ["Se", "4a", 0.2187, 0.3691, 0.6398], ["Se", "4a", 0.2219, 0.1349, 0.1502], ["Se", "4a", 0.2316, 0.3803, 0.0514], ["Se", "4a", 0.2381, 0.3667, 0.8421]]}}, "values": {"volume_Å3_per_atom": 30.79, "density_g_per_cm3": 4.73, "formation_energy_eV_per_atom": -0.622, "band_gap_eV": 1.38, "least_direct_gap_eV": 1.42, "magnetic_order": "none"}, "measured": ["Measured at an unlisted temperature: a = 7.705 Å, b = 12.682 Å and c = 17.821 Å (Morris et al., Chemistry of Materials, 2013; COD 4001810). The relaxed volume is 1.0% smaller. In the measured cell, the relaxed fractional coordinates put every atom within 0.09 Å of its measured place."], "notes_on_the_results": {"notes": ["Relaxed Cs₂CdGe₃Se₈: space group P2_12_12_1, 56 atoms in the primitive cell, 30.79 Å³ per atom, 4.73 g/cm³", "Neighbours: Cs1 has 10 Se at 3.55 to 4.32 Å and 1 Cs at 4.24 Å [1 more Se at 4.63 Å]. Cs2 has 9 Se at 3.59 to 3.97 Å. Cd has 4 Se (1 at 2.64, 1 at 2.65 and 2 at 2.66 Å) [CdSe₄ tetrahedron, angles 97 to 116°]. Ge1, Ge2 and Ge3 have 4 Se at 2.33 to 2.45 Å [GeSe₄ tetrahedron, angles 97 to 118°]. Se1 and Se7 have 2 Ge at 2.40 to 2.45 Å (82 to 100° apart) and 3 Cs at 3.70 to 4.18 Å. Se2 has 2 Ge at 2.41 and 2.44 Å (102° apart) and 3 Cs (1 at 3.68, 1 at 3.81 and 1 at 4.32 Å). Se3 and Se6 have 1 Ge at 2.33 to 2.34 Å, 1 Cd at 2.65 to 2.66 Å (Ge–Se–Cd 96 to 101°) and 2 Cs at 3.55 to 3.77 Å. Se4 has 1 Ge at 2.34 Å, 1 Cd at 2.66 Å (Ge–Se–Cd 96°) and 3 Cs (2 at 3.81 and 1 at 3.93 Å). Se5 has 2 Ge at 2.42 and 2.43 Å (83° apart) and 2 Cs at 3.83 and 4.01 Å. Se8 has 1 Ge at 2.33 Å, 1 Cd at 2.64 Å (Ge–Se–Cd 103°) and 1 Cs at 3.65 Å. The shortest Ge–Ge distance is 3.20 Å and Cd–Ge 3.70 Å.", "Formation energy: −0.622 eV per atom, from bcc Cs (space group Im-3m), hcp Cd (space group P6_3/mmc), Ge (space group Fd-3m) and trigonal Se (space group P3_121).", "Magnetism: no moments survive from a start with parallel spins.", "Band gap (PBE+D3): 1.38 eV, indirect, from a point near k = (0, 0.32, 0) to Γ. At their nearest, the two edges' k-points lie 0.16 Å⁻¹ apart. The least direct gap is 1.42 eV, at Γ. Here k is in the reciprocal axes of the conventional cell."]}, "run_times": {"this_calculation": ["The learned potential PET-MAD, first guess at the structure, which DFT may not use (56 atoms): 22 s on 4 vCPUs (AMD EPYC).", "PBE+D3 single point, 2 runs (56 atoms): 64 s (6 k-points, spin-polarised) and 2.8 min (45 k-points) on 16 vCPUs.", "PBE+D3 relaxation (56 atoms, 6 k-points, 7 steps): 50 s on 16 vCPUs (AMD EPYC).", "PBE+D3 single point with band energies, 2 runs (56 atoms, 8 k-points): 84 s (bands at 13 k-points) and 86 s (bands at 28 k-points) on 16 vCPUs.", "s-dftd3, D3 dispersion energies at several volumes (56 atoms): 1 s on 4 vCPUs (AMD EPYC).", "Together these used 2.0 vCPU-hours."]}}